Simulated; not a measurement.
{"formula": "Ba3Lu2O6", "space_group": "I4/mmm", "property": "band gap", "method": {"name": "HSE06, without phonons or spin–orbit coupling, but for the values that name the coupling", "program": "dft", "known_error": "In our tests on 150 semiconductors to which it gave 1 to 4 eV, HSE06 missed the measured gap by 0.3 eV on average, and was up to about 1 eV too narrow in ionic ones."}, "notes": ["The change that spin–orbit coupling makes to the gap is from HSE06 made self-consistent with it.", "Coordinates of k are in the reciprocal axes of the conventional cell."], "values": {"band_gap_eV": 3.87, "gap_type": "direct", "valence_top_at": "zone-boundary point k = (0.5, 0.5, 0)", "conduction_bottom_at": "zone-boundary point k = (0.5, 0.5, 0)", "least_direct_gap_eV": 3.87, "band_gap_with_spin_orbit_eV": 3.87, "least_direct_gap_with_spin_orbit_eV": 3.87}, "structure": {"cell": {"a": 4.295, "c": 21.444}, "sites": [["Ba", "2a", 0, 0, 0], ["Ba", "4e", 0, 0, 0.1825], ["Lu", "4e", 0, 0, 0.3982], ["O", "4e", 0, 0, 0.3021], ["O", "8g", 0, 0.5, 0.0838]], "relaxed_in": "r²SCAN", "starting_structure": "a calculated one, made by putting other elements into a structure from the Materials Project or the Crystallography Open Database and relaxing it with the learned potential PET-OMat"}, "ground_state": {"method": "r²SCAN", "program": "dft", "energy_above_hull_meV_per_atom": 16, "band_gap_eV": 2.75, "magnetic_order": "none"}, "run_times": {"this_property": ["HSE06 single point with band energies (11 atoms, 64 k-points, bands at 1 k-point): 8.5 min on 16 vCPUs (AMD EPYC).", "r²SCAN+SOC single point with band energies (11 atoms, 49 k-points, with a search for the band edges): 72 s on 16 vCPUs (AMD EPYC).", "HSE06+SOC single point with band energies (11 atoms, 64 k-points, bands at 2 k-points): 32 min on 32 vCPUs (AMD EPYC).", "Together these used 20 vCPU-hours."]}}